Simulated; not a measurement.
{"formula": "Ca2SiO4", "space_group": "C2/c", "property": "effective masses", "method": {"name": "r²SCAN without spin–orbit coupling or phonons, as the bare bands' conductivity masses, averaged over each edge's carriers at 300 K", "program": "The DFT code and BoltzTraP2 26.3.1", "known_error": "We have no test on bands as narrow as its holes', whose masses depend strongly on the functional, and whose real carriers often hop as small polarons, while in our tests the electrons' masses of 12 semiconductors were 8% off HSE06's."}, "notes": ["A carrier's mass is the harmonic mean over directions.", "The distance to the next band is the least at one k-point, among the states within 0.1 eV of the edge.", "The remaining notes are on the crystal's structure and ground state.", "The gap in r²SCAN is typically 20 to 30% too narrow, by our tests."], "structure": {"cell": {"a": 5.763, "b": 10.987, "c": 6.562, "beta": 114.68}, "sites": [["Ca", "4e", 0, 0.0963, 0.25], ["Ca", "4e", 0, 0.803, 0.25], ["Si", "4e", 0, 0.378, 0.25], ["O", "8f", 0.0436, 0.2844, 0.0727], ["O", "8f", 0.2358, 0.0445, 0.6381]], "relaxed_in": "r²SCAN", "starting_structure": "a calculated one from the Alexandria database"}, "values": {"electron_mass_mₑ": 0.53, "electron_masses_by_direction_mₑ": {"at 13° from a": 0.51, "along b": 0.52, "at 13° from the normal to the ab plane": 0.57}, "electron_density_of_states_mass_mₑ": 0.53, "effective_density_of_conduction_states_at_300_K_per_cm3": 9.5e+18, "conduction_bottom_at": "Γ", "distance_to_the_next_conduction_band_eV": 1.31, "hole_mass_mₑ": 4.2, "hole_masses_by_direction_mₑ": {"at 11° from a": 2.6, "along b": 5.7, "at 11° from the normal to the ab plane": 6.4}, "hole_density_of_states_mass_mₑ": 7.6, "effective_density_of_valence_states_at_300_K_per_cm3": 5.3e+20, "valence_top_at": "Γ", "distance_to_the_next_valence_band_eV": 0.0}, "ground_state": {"method": "r²SCAN", "program": "dft", "energy_above_hull_meV_per_atom": 52, "magnetic_order": "none"}, "notes_on_the_results": {"notes": ["The remaining notes are on the crystal's structure and ground state.", "The crystal lies 52 meV per atom above another structure of this formula, a measured one (COD 9014595) in space group Pnma."]}, "run_times": {"this_property": ["r²SCAN single point with band energies, 5 runs (14 atoms, 60 k-points): from 7 s (bands at 88 k-points) to 17 s (bands at 320 k-points) on 16 vCPUs (AMD EPYC), summing to 50 s.", "BoltzTraP2, band interpolation and Boltzmann transport (14 atoms, 6 bands, 507 irreducible k-points): 9 s on 4 vCPUs (Intel Xeon).", "Together these used 14 vCPU-minutes."]}}